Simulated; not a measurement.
{"formula": "YPd7Si2", "space_group": "I4/mmm", "property": "optical response and colour of a metal", "method": {"name": "r²SCAN", "program": "dft", "known_error": "In our tests on 21 metals, its reflectance near 633 nm missed the measured one by 4 percentage points in the median, but by 19 to 28 in copper, TiN and AuAl₂, and in an earlier test by 38 in VN."}, "notes": ["The spectrum is that of independent particles, without local fields or spin–orbit coupling. The free electrons' damping isn't calculated, but taken as 0.1 eV. The transitions between bands are smeared by 0.1 eV, and their lifetimes, which would smooth peaks and dips, are left out.", "A reflectance is a flat surface's at normal incidence, and the colour is that of its mirror reflection in daylight. They and ε are means over polarisations. The film is free-standing and has that mean ε, and the sunlight is AM1.5G. The sphere is far smaller than the wavelength, and a value for a range is a mean over photon energy.", "The lowest plasmon is taken as the first energy at which ε₁ rises through zero with an ε₂ under 2, or under 5 if that zero is sharp."], "structure": {"cell": {"a": 4.004, "c": 20.025}, "sites": [["Y", "2a", 0, 0, 0], ["Pd", "2b", 0, 0, 0.5], ["Pd", "4d", 0, 0.5, 0.25], ["Pd", "8g", 0, 0.5, 0.108], ["Si", "4e", 0, 0, 0.3244]], "relaxed_in": "r²SCAN", "starting_structure": "a calculated one from the Alexandria database"}, "values": {"unscreened_plasma_energy_of_free_electrons_eV": 4.2, "least_unscreened_plasma_energy_over_polarisations_eV": 3.96, "polarisation_of_plasmon_and_onset": "none, as they are those of the mean ε", "lowest_plasmon_eV": null, "interband_onset_eV": null, "reflectance_percent": {"450 nm": 54, "550 nm": 54, "633 nm": 52, "650 nm": 51}, "permittivity_at_633_nm": {"ε1": 6.6, "ε2": 22}, "interband_ε2": {"0.5 eV": 53, "0.75 eV": 35, "1 eV": 19, "1.25 eV": 14, "1.5 eV": 17, "2 eV": 22, "3 eV": 14, "5 eV": 7.9}, "colour_CIELAB": {"L*": 78, "a*": -2, "b*": 0, "C*": 2}, "sunlight_absorbed_by_an_opaque_piece_percent": 45, "daylight_through_a_10_nm_film_percent": 20, "width_of_hyperbolic_range_eV": 0.0, "absorption_of_a_small_sphere_in_water_um2_per_um3": {"400 to 700 nm": 14, "700 to 1350 nm": 6.5}, "mean_interband_ε2_from_800_to_2500_nm": 25}, "ground_state": {"method": "r²SCAN", "program": "dft", "energy_above_hull_meV_per_atom": 44, "magnetic_order": "none"}, "notes_on_the_results": {"notes": ["The free electrons' plasma energy is 4.20 eV (4.3 across c and 4.0 along c). The mean ε₁ first rises through zero at 1.22 eV, but with an ε₂ of 16 that is too damped to count as a plasmon. The mean ε has no plasmon up to 24 eV.", "Up to 8 eV, the mean ε₂ of the transitions between bands has a local peak of 23 at 2.2 eV. It is already over 1 at 0.3 eV, the lowest energy that is looked at, so no onset is given.", "The absorption of a small sphere of it in water has no strong, clear peak between 0.5 and 5 eV, but rises to 63 μm² per μm³ by 5 eV. The sphere's plasmon needs ε₁ near −3.5 and a small ε₂.", "From 4.07 eV to 4.49 eV, ε₁ is negative for one polarisation and positive for another, and that is the widest of several such stretches. But to count as hyperbolic it has to be larger in size than ε₂ in both, and no such range is 0.05 eV wide. Within that stretch it comes nearest at 4.28 eV, where ε is 0.65 + 9.2i across c and −0.90 + 7.9i along c."]}, "run_times": {"this_property": ["r²SCAN single point with independent-particle optics (10 atoms, 512 k-points, 163 bands, k·p interpolation between the k-points): 2.0 min on 4 vCPUs (AMD EPYC)."]}}